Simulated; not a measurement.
{"formula": "SnV3O8", "space_group": "Cm", "property": "relaxed structure and formation energy", "method": {"name": "r²SCAN+U (U = 1 eV on V)", "program": "dft", "known_error": "On oxides and halides with a U in our tests, it missed measured formation enthalpies by 0.03 eV per atom and volumes by 1% on average. Its competing phases and elements may have used any of our builds. Put on one zero, their energies agreed within 0.13 meV per atom in nine of ten, but about one magnetic run in fifty ended in another state."}, "notes": ["A learned potential took the relaxation's first steps, and DFT finished it. No distortion of lower symmetry was looked for, except any that an order of spins or orbitals brings, so the crystal may be unstable against one.", "The values with spin–orbit coupling rest on a further run, with no atom moved and the spins started along c. All the others leave it out.", "The hull is built from a list of measured and predicted phases of these elements, in the same method. Most of those were relaxed by a learned potential and then loosely by DFT, which in a few left the potential's cell as it was.", "The energies of the metals with a U, and of O₂, F₂ and Cl₂, each have a shift that is fitted to measured formation enthalpies.", "A label such as V1 counts that element's sites, in the structure's order.", "The formation energy is relative to grey Sn, V's fitted energy and O₂'s fitted energy.", "The relaxed crystal is itself among the listed phases, one from the Materials Project.", "In our tests on six oxides and oxyhalides of Ti or V with one d electron, the gap in r²SCAN with a U was 0.1 to 0.7 eV too narrow in three, but about 0.8 too wide in the three whose measured gaps are only 0.1 to 0.2 eV.", "r²SCAN+U can choose the wrong magnetic order, or give one to a crystal that really has none.", "A U can give moments to a compound with one d electron that really has none, as it does the metal SrVO₃, and VO₂, whose ions really pair."], "caution": "Some of these results are doubtful; see the notes after them.", "values": {"formation_energy_eV_per_atom": -2.265, "energy_above_hull_meV_per_atom": 75, "band_gap_eV": 0.49, "gap_is_direct": false, "least_direct_gap_eV": 0.65, "density_g_per_cm3": 4.54, "volume_Å3_per_atom": 12.18, "magnetic_order": "ferromagnetic", "kind_of_order_is_decided_in_this_method": true, "net_moment_μB_per_formula_unit": 3.0, "formation_energy_with_spin_orbit_eV_per_atom": -2.263, "band_gap_with_spin_orbit_eV": 0.49, "dimensions_of_bonding": 3, "is_polar": true, "nearest_neighbours_Å": {"V–O": 1.64, "Sn–O": 1.97}, "neighbours": {"Sn": "6 O at 1.97 to 2.25 Å [SnO₆ octahedron, uneven bonds, angles 77 to 102°]", "V1": "6 O (1 at 1.69 and 5 at 1.91 to 2.10 Å) [VO₆ octahedron, uneven bonds, angles 75 to 108°]", "V2": "6 O at 1.81 to 2.07 Å [VO₆ octahedron, uneven bonds, angles 79 to 102°]", "V3": "6 O (1 at 1.64, 4 at 1.96 to 2.03 and 1 at 2.39 Å) [VO₆ octahedron, uneven bonds, angles 72 to 106°]", "O1": "1 V at 1.69 Å and 1 Sn at 1.99 Å (V–O–Sn 165°)", "O2": "2 V at 1.81 and 2.10 Å and 1 Sn at 1.97 Å", "O3 and O6": "3 V at 1.91 to 2.03 Å", "O4": "2 V at 1.64 and 2.07 Å (169° apart)", "O5": "2 Sn at 1.97 Å and 2 V at 2.07 and 2.39 Å", "O7": "2 V at 1.94 Å and 1 Sn at 2.09 Å", "O8": "3 V (2 at 1.99 and 1 at 2.07 Å) and 1 Sn at 2.25 Å"}, "shortest_distances_of_other_pairs_Å": {"V–V": 3.0, "Sn–V": 3.13, "Sn–Sn": 3.79}, "lowest_mixture_of_other_formulas": [{"formula": "VO2", "space_group": "P2_1/c", "share_of_atoms": 0.75, "formation_energy_eV_per_atom": -2.465, "structure_is_from": "our own calculations"}, {"formula": "SnO2", "space_group": "P4_2/mnm", "share_of_atoms": 0.25, "formation_energy_eV_per_atom": -1.968, "structure_is_from": "the Materials Project"}], "energy_above_that_mixture_meV_per_atom": 75}, "structure": {"cell": {"a": 12.307, "b": 3.791, "c": 6.545, "beta": 106.84}, "sites": [["Sn", "2a", 0, 0, 0], ["V", "2a", 0.0944, 0, 0.5821], ["V", "2a", 0.2945, 0, 0.9744], ["V", "2a", 0.3952, 0, 0.563], ["O", "2a", 0.0702, 0, 0.3142], ["O", "2a", 0.1415, 0, 0.9175], ["O", "2a", 0.2566, 0, 0.6703], ["O", "2a", 0.337, 0, 0.3041], ["O", "2a", 0.4577, 0, 0.9442], ["O", "2a", 0.5587, 0, 0.5998], ["O", "2a", 0.8306, 0, 0.0026], ["O", "2a", 0.938, 0, 0.6419]], "relaxed_in": "r²SCAN+U (U = 1 eV on V)", "before_relaxation": {"source": "a calculated one from the Alexandria database", "space_group": "Cm", "cell": {"a": 12.555, "b": 3.856, "c": 6.629, "beta": 106.98}, "sites": [["Sn", "2a", 0, 0, 0], ["V", "2a", 0.0906, 0, 0.5819], ["V", "2a", 0.2939, 0, 0.9709], ["V", "2a", 0.3944, 0, 0.5619], ["O", "2a", 0.0701, 0, 0.3108], ["O", "2a", 0.1405, 0, 0.9144], ["O", "2a", 0.2569, 0, 0.6722], ["O", "2a", 0.334, 0, 0.2985], ["O", "2a", 0.4556, 0, 0.9422], ["O", "2a", 0.5564, 0, 0.5989], ["O", "2a", 0.8301, 0, 0.0005], ["O", "2a", 0.9368, 0, 0.6418]]}}, "notes_on_the_results": {"notes": ["Through its 6 O, Sn shares edges with 5 V, and corners with 2 Sn (Sn–O–Sn 148°) and 2 V. Through its 6 O, V1 shares edges with 1 Sn and 3 V, and corners with 1 Sn and 3 V (V–O–V 144 to 151°). Through its 6 O, V2 shares edges with 2 Sn and 2 V, and corners with 1 Sn and 3 V (V–O–V 154 to 169°). Through its 6 O, V3 shares edges with 2 Sn and 3 V, and corners with 4 V (V–O–V 144 to 169°).", "Another structure of this formula, one from Alexandria in space group P2, lies 34 meV per atom below the crystal. That structure has a formation energy of −2.299 eV per atom and 10.3 Å³ per atom, and is listed with 12 atoms in its primitive cell. On its own mesh of k-points, that structure's gap is zero in r²SCAN+U (a full calculation may find another magnetic order, and a gap that differs by about 1 eV).", "Occupations of the d shells' natural orbitals, out of 1 for each spin, with U = 1 eV on V: V1, majority 0.85, 0.36, 0.30, 0.27, 0.26 and minority 0.30, 0.27, 0.20 × 2, 0.12; V2, majority 0.96, 0.51, 0.31, 0.28, 0.20 and minority 0.27, 0.26, 0.16, 0.13, 0.10; V3, majority 0.92, 0.35, 0.33, 0.30, 0.26 and minority 0.30, 0.25, 0.22, 0.21, 0.08.", "The electrons with a U may settle in several states, and this is the lowest that a search found in this cell.", "The band gap is indirect, from the zone-boundary point k = (0.5, 0.5, 0) to a point near k = (1, 0.13, −0.5). Both edges of the gap belong to the majority spin. The least direct gap within one spin lies at a point near k = (1, 0.19, −0.5). Here k is in the reciprocal axes of the conventional cell."]}, "run_times": {"relaxation_and_ground_state": ["The learned potential PET-OMat, first guess at the structure, which DFT may not use (12 atoms): 8 s on 4 vCPUs (Intel Xeon).", "r²SCAN+U single point, 10 runs (12 atoms): from 8 s (36 k-points, spin-polarised, light settings) to 25 s (135 k-points, spin-polarised, light settings) on 4 vCPUs (AMD EPYC), summing to 3.0 min.", "r²SCAN+U single point, 23 runs (spin-polarised): from 11 s to 1.7 min (both of those: 24 atoms, 64 k-points, light settings) on 16 vCPUs, summing to 8.9 min.", "r²SCAN+U search for the lowest filling of the orbitals, 2 runs (12 atoms, 16 k-points, spin-polarised, light settings): 9 to 34 s each on 4 vCPUs (AMD EPYC).", "r²SCAN+U relaxation, 5 runs (spin-polarised): from 25 s (12 atoms, 135 k-points, 10 steps) to 47 s (24 atoms, 64 k-points, 11 steps) on 16 vCPUs (AMD EPYC), summing to 2.9 min.", "r²SCAN+U single point with band energies, 2 runs (12 atoms, 270 k-points, spin-polarised): 14 s (bands at 44 k-points) and 30 s (bands at 241 k-points) on 16 vCPUs (AMD EPYC).", "r²SCAN+U single point with band energies (12 atoms, 80 k-points, bands at 20 k-points, spin-polarised): 17 s on 4 vCPUs (AMD EPYC).", "r²SCAN+U+SOC single point with band energies (12 atoms, 80 k-points, bands at 20 k-points): 66 s on 16 vCPUs (AMD EPYC).", "Together these used 3.9 vCPU-hours."]}}